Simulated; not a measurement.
{"formula": "KAg2Cl3", "space_group": "Cmcm", "property": "effective masses", "method": {"name": "r²SCAN+rVV10 without spin–orbit coupling or phonons, as the bare bands' conductivity masses, averaged over each edge's carriers at 300 K", "program": "The DFT code and BoltzTraP2 26.3.1", "known_error": "In our tests against HSE06 with spin–orbit coupling, r²SCAN's mean masses were 8% off for the electrons of 12 semiconductors and 13% off for the holes of nine, which were mostly too light."}, "notes": ["A carrier's mass is the harmonic mean over directions.", "The distance to the next band is the least at one k-point, among the states within 0.1 eV of the edge.", "Spin–orbit coupling splits a degenerate valence top, and can make the holes' density-of-states mass lighter.", "Values are capped at 50 mₑ. A heavier mass is only rough, and the interpolation's noise can make it far too light.", "Coordinates of k are in the reciprocal axes of the conventional cell.", "The remaining notes are on the crystal's structure and ground state.", "r²SCAN+rVV10 puts Cu's and Ag's filled d levels too high, so such a compound's gap is typically 1 to 2 eV too narrow, and can close."], "values": {"electron_mass_mₑ": 0.41, "electron_masses_by_direction_mₑ": {"along b": 0.36, "along a": 0.42, "along c": 0.45}, "electron_density_of_states_mass_mₑ": 0.4, "effective_density_of_conduction_states_at_300_K_per_cm3": 6.4e+18, "conduction_bottom_at": "Γ", "distance_to_the_next_conduction_band_eV": 1.6, "hole_mass_mₑ": 1.1, "hole_masses_by_direction_mₑ": {"along c": 0.53, "along b": 1.4, "along a": "over 50"}, "hole_density_of_states_mass_mₑ": 4.2, "effective_density_of_valence_states_at_300_K_per_cm3": 2.2e+20, "valence_top_at": "zone-boundary point k = (0, 0, 0.5)", "distance_to_the_next_valence_band_eV": 0.0}, "structure": {"cell": {"a": 12.824, "b": 8.761, "c": 5.927}, "sites": [["K", "4c", 0, 0.1632, 0.25], ["Ag", "8g", 0.1723, 0.6529, 0.25], ["Cl", "4c", 0, 0.8099, 0.25], ["Cl", "8g", 0.1888, 0.366, 0.25]], "relaxed_in": "r²SCAN+rVV10", "starting_structure": "a calculated one from the Alexandria database"}, "ground_state": {"method": "r²SCAN+rVV10", "program": "dft", "energy_above_hull_meV_per_atom": 84, "magnetic_order": "none"}, "notes_on_the_results": {"notes": ["Holes, whose edge lies at the zone-boundary point k = (0, 0, 0.5): 0.53 mₑ along c, 1.36 along b and 160 along a, with a harmonic mean of 1.15. Their density-of-states mass, with all bands and valleys, is 4.23 mₑ. Two bands meet at the edge, to within 5 meV.", "The remaining notes are on the crystal's structure and ground state.", "The crystal's relaxation began in space group Cmc2_1 with 12 atoms in the primitive cell, and ended within 0.03 Å of the higher symmetry of space group Cmcm."]}, "run_times": {"this_property": ["r²SCAN+rVV10 single point with band energies, 5 runs (12 atoms, 36 k-points): from 8 s (bands at 42 k-points) to 48 s (bands at 320 k-points) on 16 vCPUs, summing to 2.3 min.", "r²SCAN+rVV10 single point with band energies (12 atoms, 36 k-points, bands at 23 k-points): 23 s on 4 vCPUs (Intel Xeon).", "BoltzTraP2, band interpolation and Boltzmann transport (12 atoms, 7 bands, 460 irreducible k-points): 16 s on 4 vCPUs (AMD EPYC).", "Together these used 39 vCPU-minutes."]}}